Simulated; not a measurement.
{"formula": "Tl2MgBr8", "space_group": "C2/c", "property": "Bader charges", "method": {"name": "r²SCAN+rVV10, with Bader's analysis of the density", "program": "our DFT code", "known_error": "In our tests on over 100 crystals, our DFT code's and VASP's mean charges of an element differed by 0.01 e in the median, and by about 0.3 e at most, in perchlorates, where our DFT code's match a calculation with all the electrons."}, "notes": ["Sites are numbered by element in the order of the structure's list, and are given only where an element's atoms differ by 0.05 e or more.", "A Bader charge is not an oxidation state: in a salt it's usually smaller, and in an alloy it also counts how the atoms share the space.", "Our own script averages the atoms' charges, and gives any maximum of the density on a bond between two like atoms of a non-metal or metalloid to those atoms.", "The values leave out spin–orbit coupling.", "The remaining notes are on the crystal's structure and ground state.", "The gap of a halide in r²SCAN+rVV10 is typically 25 to 35% too narrow, by our tests."], "structure": {"cell": {"a": 18.749, "b": 8.054, "c": 13.051, "beta": 133.57}, "sites": [["Tl", "8f", 0.0922, 0.2643, 0.0406], ["Mg", "4e", 0, 0.0195, 0.25], ["Br", "8f", 0.0837, 0.2147, 0.7144], ["Br", "8f", 0.0885, 0.2733, 0.2374], ["Br", "8f", 0.1595, -0.0137, 0.027], ["Br", "8f", 0.1773, 0.5274, 0.0662]], "relaxed_in": "r²SCAN+rVV10", "starting_structure": "a calculated one from the Alexandria database"}, "values": {"mean_charges_e": {"Tl": 1.08, "Mg": 1.71, "Br": -0.48}, "charges_of_unlike_sites_e": {"Br1": -0.54, "Br2": -0.5, "Br3": -0.53, "Br4": -0.37}, "mean_basin_volumes_Å3": {"Tl": 24.0, "Mg": 6.0, "Br": 37.7}}, "ground_state": {"method": "r²SCAN+rVV10", "program": "our DFT code", "energy_above_hull_meV_per_atom": 43, "magnetic_order": "none"}, "run_times": {"this_property": ["Our DFT code, r²SCAN+rVV10 single point with Bader charges (22 atoms, 60 k-points): 24 s on 16 vCPUs (Intel Xeon)."]}}